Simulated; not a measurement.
{"material": "amorphous SiO₂/largely crystalline HfO₂ with an oxide layer of 75% Sc and 25% Ta", "family": "dipole layers between amorphous silica and largely crystalline hafnia", "design": {"dopant": "Ta", "codopant": "Sc", "share": 75}, "added_cations_1e14_per_cm2": {"Sc": 5.44, "Ta": 1.81}, "method": "Learned potentials made this structure. NEP89 quenched the two films, and PET-MAD relaxed them, and then, with every mass set to 25 u, melted the middle of the stack at 5000 K, held it at 3200 K for 4.5 ps, cooled it to 1400 K in 9 ps and then to 100 K, and relaxed it. r²SCAN at 500 eV (PAW, Γ point, dipole correction) then relaxed it for up to 12 steps, towards 0.12 eV/Å. Atoms tagged 0 stayed where the potentials put them, and those tagged 2 moved as one body. The undoped stacks' and crystalline oxides' values were calculated beforehand in the DFT code, with the same PAW files. A threshold shift is the vacuum step of a blank, which is the same stack with a layer of HfO₂, less this stack's.", "check_against_measurements": "This method missed its check: for six elements, differences between mean shifts were 0.32 V off, where 0.25 was allowed and predicting no change gives 0.44. That supports a large change's direction, and not its size. The other quantities are unchecked. Measured with Sc alone, in other stacks: −0.05 V for a whole film of its oxide, with fixed charge taken out (Adachi et al., ECS Transactions 11(4), 157, 2007).", "limits": "There is no silicon channel, gate metal or fixed charge, and the layer was put at the interface by hand. The potentials have no explicit long-range electrostatics. PET-MAD's energies favour large dipoles more than r²SCAN's do, so it probably exaggerates differences between layers. The slab's free faces can set its gap. The melt's height is fixed by an assumed volume for each oxide, which the added thickness mostly repeats.", "note": "This is one small glass. Its step scatters from glass to glass by 0.6 to 1.2 V, depending on the layer, so only the mean of many is a prediction. A state's shares are as the DFT code divides it among the atoms, and another division would give other shares.", "zero_of_the_shifts": "The blank only adds HfO₂ to HfO₂, which should shift nothing, yet its vacuum step lies 0.26 ± 0.05 V from that of the stack with no layer, for an unknown cause. So the zero of these shifts is unsure by about that much, and those from the blank were mostly more negative than the measured ones. This layer's mean shift is negative from the blank and positive from the stack with no layer, so the calculation doesn't show which way it moves a threshold.", "threshold_shift_of_all_cells_V": {"mean": -0.131, "standard_error": 0.081, "cells": 126, "mean_from_the_stack_with_no_layer": 0.129}, "r2SCAN": {"vacuum_step_hafnia_less_silica_eV": -1.451, "slab_gap_eV": 4.303, "highest_filled_state_shares": {"Si": 0.0, "O": 0.95, "Hf": 0.05, "Sc": 0.0, "Ta": 0.0}, "lowest_empty_state_shares": {"Si": 0.01, "O": 0.31, "Hf": 0.07, "Sc": 0.37, "Ta": 0.25}, "threshold_shift_V": -0.093, "largest_force_left_eV_per_angstrom": 0.053, "dopants": {"Sc": {"effective_coordination_number": 4.91, "oxygen_bond_angstrom": 2.075, "share_of_its_oxygens_on_Si": 0.38, "share_of_its_oxygens_on_Hf": 0.5}, "Ta": {"effective_coordination_number": 4.79, "oxygen_bond_angstrom": 1.897, "share_of_its_oxygens_on_Si": 0.3, "share_of_its_oxygens_on_Hf": 0.4}}, "Si_O_Si_bridges": 42, "oxygens_on_one_Si": 12, "O_O_bonds": 0}, "structure_from_the_learned_potentials": {"cell_angstrom": [10.5, 10.5, 29.0], "elements": "Si O Si Si Si O O O O Si O O Si O O O O O Si O O Si O O Si Si O Si O Si O O O O Si O O Si O Si O O O Si Si O Si Si Si O Si O O O Si O O O O O O O O Si O O O O O Si O O Hf O Hf O O O O O O Hf O O O Hf Hf O Hf O O Hf Hf Hf O O Hf O Hf O O Hf Hf Hf O Hf O O O Hf O O Hf Hf Hf O O O O O O Hf O O Hf O O O O O O O O O O Hf O O Hf Hf O O O O O Sc O O O O O O O Sc Sc O Sc Ta O Ta Sc O O Sc O O", "tags": "0000100111000100000111001101100111011011100001101100001110011011110010002212121222122121222221112111211221222211221221211221112222211111121111111111111111111111111111", "positions_angstrom": [[8.664, 9.329, 6.412], [10.185, 8.838, 6.351], [7.684, 6.596, 6.265], [7.259, 2.282, 8.69], [4.252, 8.559, 11.495], [2.057, 10.131, 6.333], [5.978, 1.662, 7.897], [1.083, 3.925, 12.448], [4.867, 9.164, 15.316], [2.812, 2.382, 9.286], [9.453, 3.037, 5.418], [3.985, 9.291, 7.808], [4.941, 5.082, 6.438], [10.152, 10.25, 9.877], [10.035, 4.465, 7.667], [1.264, 8.725, 8.396], [8.048, 9.364, 7.932], [1.68, 3.224, 8.464], [7.469, 8.053, 8.731], [6.05, 4.255, 15.218], [3.773, 7.541, 10.211], [1.711, 7.893, 12.539], [6.226, 5.941, 5.922], [8.746, 0.332, 5.801], [5.279, 4.419, 9.416], [2.06, 4.931, 13.428], [8.416, 2.32, 7.575], [9.282, 0.883, 10.662], [4.125, 3.265, 9.551], [5.539, 1.998, 6.351], [4.389, 0.881, 6.081], [1.095, 1.48, 13.235], [9.945, 7.451, 9.558], [7.971, 1.418, 9.897], [3.386, 0.126, 7.122], [3.081, 8.794, 12.595], [0.378, 5.043, 10.045], [2.026, 5.938, 6.285], [0.598, 8.162, 13.697], [8.62, 10.344, 13.588], [6.736, 3.681, 9.241], [6.88, 1.986, 5.428], [7.811, 8.13, 5.663], [4.512, 8.522, 9.109], [0.859, 4.606, 8.581], [10.177, 2.255, 11.104], [0.4, 1.581, 14.742], [1.22, 8.806, 6.775], [1.158, 2.369, 11.896], [5.435, 5.341, 10.697], [9.922, 4.499, 6.038], [8.8, 5.603, 5.642], [1.813, 5.718, 7.886], [5.887, 7.891, 8.59], [9.768, 6.16, 10.502], [2.258, 2.001, 10.795], [3.353, 4.071, 13.826], [4.932, 5.23, 8.041], [3.539, 5.602, 5.819], [1.167, 8.462, 11.103], [1.554, 1.419, 15.834], [0.9, 5.006, 5.522], [4.721, 9.664, 10.362], [0.386, 8.776, 9.748], [7.634, 7.955, 10.33], [8.406, 5.321, 10.81], [4.967, 3.49, 6.127], [1.839, 7.519, 6.032], [10.167, 6.454, 12.055], [8.409, 1.913, 6.004], [7.998, 6.759, 7.879], [3.024, 1.074, 8.365], [6.258, 5.241, 22.056], [7.37, 3.491, 21.766], [7.097, 1.771, 18.253], [10.091, 10.489, 21.568], [9.975, 2.841, 15.041], [7.7, 1.742, 23.58], [7.439, 6.675, 13.413], [4.891, 1.739, 23.532], [10.09, 3.484, 21.564], [3.594, 10.488, 23.155], [0.572, 3.558, 17.628], [2.121, 10.488, 21.763], [7.371, 10.493, 21.767], [7.87, 3.496, 15.0], [1.006, 1.738, 22.045], [5.922, 3.548, 17.942], [1.008, 8.738, 22.048], [2.449, 8.739, 23.578], [2.449, 1.741, 23.571], [8.846, 3.488, 23.153], [1.008, 5.237, 22.046], [10.19, 3.668, 19.456], [0.534, 1.679, 19.569], [0.89, 8.718, 19.935], [6.259, 8.743, 22.054], [9.018, 8.328, 18.874], [10.486, 6.934, 19.358], [3.631, 5.376, 19.307], [4.842, 10.491, 21.572], [4.935, 6.853, 19.448], [0.006, 5.107, 16.271], [8.845, 10.491, 23.155], [7.702, 5.24, 23.582], [1.954, 1.912, 17.78], [10.143, 1.739, 23.524], [4.892, 5.24, 23.531], [2.12, 6.988, 21.764], [6.255, 1.742, 22.055], [7.313, 8.999, 16.188], [8.503, 4.721, 16.612], [3.594, 6.988, 23.156], [3.592, 3.488, 23.155], [10.121, 10.196, 19.271], [10.088, 6.987, 21.564], [4.892, 8.738, 23.528], [5.79, 0.082, 17.791], [2.449, 5.238, 23.577], [0.229, 10.144, 17.441], [5.872, 1.754, 19.908], [8.848, 6.989, 23.156], [7.702, 8.745, 23.582], [8.205, 0.2, 18.848], [4.449, 3.605, 19.365], [3.975, 7.911, 17.975], [4.841, 6.989, 21.571], [10.144, 5.237, 23.521], [4.841, 3.489, 21.573], [2.121, 3.49, 21.76], [10.144, 8.734, 23.524], [9.01, 5.483, 19.298], [9.241, 5.014, 14.1], [5.852, 8.788, 19.849], [3.272, 1.953, 19.494], [7.205, 8.89, 18.156], [0.907, 5.19, 20.01], [7.37, 6.992, 21.772], [4.308, 3.423, 15.469], [7.379, 5.024, 18.273], [7.063, 0.066, 13.936], [8.342, 3.115, 18.959], [7.867, 3.035, 13.07], [6.537, 6.872, 18.078], [0.613, 6.46, 17.571], [6.545, 8.408, 14.192], [9.845, 0.232, 14.659], [7.436, 1.874, 16.24], [3.341, 3.285, 17.286], [4.664, 1.586, 15.234], [2.059, 8.567, 15.876], [3.103, 0.104, 17.794], [8.59, 8.734, 13.657], [4.517, 0.282, 19.492], [6.725, 6.579, 11.434], [8.945, 0.296, 12.108], [9.208, 4.023, 12.246], [3.561, 9.138, 16.684], [5.516, 8.053, 12.386], [9.353, 6.914, 13.758], [0.153, 8.934, 15.841], [1.328, 5.251, 14.826], [6.104, 5.17, 19.965], [6.119, 0.384, 15.687], [9.681, 7.116, 15.604], [2.259, 6.335, 12.625]]}, "structure_after_r2SCAN": {"cell_angstrom": [10.5, 10.5, 29.0], "elements": "Si O Si Si Si O O O O Si O O Si O O O O O Si O O Si O O Si Si O Si O Si O O O O Si O O Si O Si O O O Si Si O Si Si Si O Si O O O Si O O O O O O O O Si O O O O O Si O O Hf O Hf O O O O O O Hf O O O Hf Hf O Hf O O Hf Hf Hf O O Hf O Hf O O Hf Hf Hf O Hf O O O Hf O O Hf Hf Hf O O O O O O Hf O O Hf O O O O O O O O O O Hf O O Hf Hf O O O O O Sc O O O O O O O Sc Sc O Sc Ta O Ta Sc O O Sc O O", "tags": "0000100111000100000111001101100111011011100001101100001110011011110010002212121222122121222221112111211221222211221221211221112222211111121111111111111111111111111111", "positions_angstrom": [[8.664, 9.329, 6.412], [10.185, 8.838, 6.351], [7.684, 6.596, 6.265], [7.259, 2.282, 8.69], [4.22, 8.527, 11.471], [2.057, 10.131, 6.333], [5.978, 1.662, 7.897], [1.082, 3.878, 12.346], [4.823, 9.075, 15.158], [2.823, 2.383, 9.266], [9.453, 3.037, 5.418], [3.985, 9.291, 7.808], [4.941, 5.082, 6.438], [10.12, 10.247, 9.752], [10.035, 4.465, 7.667], [1.264, 8.725, 8.396], [8.048, 9.364, 7.932], [1.68, 3.224, 8.464], [7.469, 8.053, 8.731], [6.06, 4.136, 15.021], [3.736, 7.533, 10.172], [1.677, 7.864, 12.47], [6.226, 5.941, 5.922], [8.746, 0.332, 5.801], [5.277, 4.408, 9.402], [2.055, 4.907, 13.295], [8.416, 2.32, 7.575], [9.273, 0.843, 10.594], [4.141, 3.246, 9.531], [5.539, 1.998, 6.351], [4.389, 0.881, 6.081], [1.071, 1.419, 13.138], [9.942, 7.437, 9.493], [7.94, 1.408, 9.896], [3.386, 0.126, 7.122], [3.046, 8.766, 12.56], [0.345, 5.022, 10.037], [2.026, 5.938, 6.285], [0.592, 8.109, 13.658], [8.604, 10.271, 13.484], [6.745, 3.69, 9.224], [6.88, 1.986, 5.428], [7.811, 8.13, 5.663], [4.512, 8.522, 9.109], [0.859, 4.606, 8.581], [10.194, 2.198, 11.006], [0.396, 1.511, 14.645], [1.22, 8.806, 6.775], [1.159, 2.32, 11.82], [5.402, 5.322, 10.688], [9.922, 4.499, 6.038], [8.8, 5.603, 5.642], [1.813, 5.718, 7.886], [5.887, 7.891, 8.59], [9.743, 6.166, 10.453], [2.288, 1.956, 10.761], [3.351, 4.064, 13.718], [4.932, 5.23, 8.041], [3.539, 5.602, 5.819], [1.113, 8.521, 11.083], [1.579, 1.282, 15.688], [0.9, 5.006, 5.522], [4.721, 9.644, 10.366], [0.352, 8.776, 9.709], [7.653, 7.957, 10.326], [8.387, 5.322, 10.769], [4.967, 3.49, 6.127], [1.839, 7.519, 6.032], [10.185, 6.488, 11.977], [8.409, 1.913, 6.004], [7.998, 6.759, 7.879], [3.024, 1.074, 8.365], [6.247, 5.074, 21.869], [7.359, 3.324, 21.579], [7.096, 1.619, 18.066], [10.08, 10.322, 21.381], [10.032, 2.812, 14.981], [7.689, 1.575, 23.393], [7.418, 6.616, 13.368], [4.88, 1.571, 23.345], [10.079, 3.317, 21.377], [3.583, 10.321, 22.968], [0.58, 3.383, 17.48], [2.111, 10.32, 21.576], [7.36, 10.326, 21.579], [7.864, 3.364, 14.84], [0.995, 1.571, 21.858], [5.919, 3.392, 17.724], [0.997, 8.571, 21.861], [2.438, 8.572, 23.391], [2.438, 1.574, 23.384], [8.835, 3.321, 22.966], [0.997, 5.07, 21.859], [10.181, 3.508, 19.288], [0.544, 1.52, 19.429], [0.881, 8.555, 19.747], [6.248, 8.575, 21.867], [9.042, 8.182, 18.632], [10.486, 6.765, 19.169], [3.65, 5.225, 19.107], [4.831, 10.324, 21.385], [4.951, 6.69, 19.261], [0.008, 4.917, 16.117], [8.834, 10.324, 22.968], [7.691, 5.072, 23.395], [1.942, 1.748, 17.649], [10.132, 1.572, 23.337], [4.881, 5.073, 23.344], [2.109, 6.821, 21.577], [6.244, 1.574, 21.868], [7.297, 8.883, 16.023], [8.495, 4.595, 16.431], [3.583, 6.82, 22.969], [3.581, 3.321, 22.968], [10.111, 10.04, 19.105], [10.078, 6.82, 21.377], [4.881, 8.571, 23.341], [5.775, -0.045, 17.595], [2.438, 5.071, 23.39], [0.25, 10.097, 17.29], [5.877, 1.607, 19.721], [8.837, 6.822, 22.969], [7.691, 8.578, 23.394], [8.195, 0.045, 18.672], [4.451, 3.447, 19.166], [4.01, 7.755, 17.797], [4.83, 6.822, 21.384], [10.133, 5.07, 23.334], [4.83, 3.322, 21.386], [2.11, 3.323, 21.572], [10.133, 8.567, 23.337], [9.002, 5.324, 19.136], [9.192, 4.914, 13.919], [5.865, 8.635, 19.669], [3.278, 1.792, 19.337], [7.205, 8.748, 17.982], [0.902, 5.023, 19.832], [7.359, 6.825, 21.584], [4.308, 3.344, 15.332], [7.385, 4.867, 18.096], [7.034, -0.03, 13.781], [8.341, 2.962, 18.756], [7.985, 2.825, 12.934], [6.561, 6.72, 17.908], [0.642, 6.234, 17.428], [6.537, 8.321, 14.116], [9.798, 0.208, 14.568], [7.435, 1.734, 16.052], [3.346, 3.127, 17.144], [4.622, 1.518, 15.022], [2.0, 8.397, 15.827], [3.1, -0.055, 17.654], [8.611, 8.663, 13.604], [4.52, 0.129, 19.32], [6.711, 6.553, 11.392], [8.993, 0.177, 12.009], [9.226, 3.942, 12.094], [3.537, 8.99, 16.539], [5.478, 7.976, 12.332], [9.341, 6.833, 13.69], [0.115, 8.853, 15.696], [1.279, 5.234, 14.659], [6.103, 4.993, 19.776], [6.046, 0.312, 15.498], [9.672, 7.001, 15.527], [2.254, 6.31, 12.492]]}, "run_times": ["melt and quench of 2 cells with the learned potential PET-MAD, 64 runs (166 atoms): 2,144 to 5,477 s each on 4 vCPUs (AMD EPYC, Intel Xeon).", "r²SCAN relaxation, 127 runs (166 atoms): 121 to 1,001 s each on 16 vCPUs (AMD EPYC, Intel Xeon).", "HSE06 single point, 4 runs (166 atoms): 422 to 528 s each on 16 vCPUs (AMD EPYC)."]}